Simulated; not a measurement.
{"formula": "K2AmF7", "space_group": "C2/c", "property": "band gap", "method": {"name": "HSE06, without phonons or spin–orbit coupling", "program": "our DFT code", "known_error": "We have no test on such magnets, and in our tests on four magnetic dioxides of actinides HSE06 missed the measured gap by 0.3 eV on average."}, "notes": ["The least direct gap is taken within one spin.", "With americium this gap may depend on the code: in our one test, of its diiodide, VASP's was 0.4 eV narrower than our DFT code's.", "Spin–orbit coupling, which is left out, splits a partly filled f shell, and may change this gap markedly.", "Coordinates of k are in the reciprocal axes of the conventional cell.", "The remaining notes are on the crystal's structure and ground state.", "Nearly all the compounds of Am from which the hull is built are copies of like elements' compounds, so a missing competing phase is likelier than usual.", "A partly filled 5f shell has several states in r²SCAN, and a calculation can end in one that is up to 0.1 eV per atom above the lowest, with another gap and another ranking of the magnetic orders. In our tests against measurement, r²SCAN bound trivalent americium too weakly, by about 0.8 eV for each Am atom, and tetravalent by 0.4. So it can make americium divalent where it really isn't.", "r²SCAN puts the filled 5f levels of americium too high and the empty ones too low, so the real gap may be much wider than r²SCAN's, as it was by 1.5 to 2 eV in our tests of three dioxides.", "r²SCAN can choose the wrong magnetic order, or give one to a crystal that really has none."], "caution": "The crystal's structure or ground state is in some doubt; see the notes after the results.", "structure": {"cell": {"a": 13.586, "b": 6.683, "c": 8.01, "beta": 125.37}, "sites": [["K", "8f", 0.1746, 0.0143, 0.2415], ["Am", "4e", 0, 0.5301, 0.25], ["F", "4e", 0, 0.85, 0.25], ["F", "8f", 0.0795, 0.373, 0.072], ["F", "8f", 0.1074, 0.2721, 0.4264], ["F", "8f", 0.181, 0.392, 0.8683]], "relaxed_in": "r²SCAN", "starting_structure": "a guess, made by putting other elements into another crystal's structure, with its cell estimated from like compounds, by learned potentials and a fit to DFT's volumes"}, "values": {"band_gap_eV": 2.33, "gap_type": "indirect", "valence_top_at": "Γ", "conduction_bottom_at": "zone-boundary point k = (0.5, 0.5, −0.5)", "least_direct_gap_eV": 2.38, "least_direct_gap_at": "Γ", "band_gap_with_spin_orbit_eV": null}, "ground_state": {"method": "r²SCAN", "program": "our DFT code", "energy_above_hull_meV_per_atom": 18, "band_gap_eV": 1.18, "band_gap_with_spin_orbit_eV": 1.11, "magnetic_order": "ferromagnetic"}, "notes_on_the_results": {"notes": ["Both edges belong to the majority spin.", "HSE06 with spin–orbit coupling isn't set up here for magnets. The change that the coupling makes in r²SCAN would leave a gap of 2.26 eV, but what it does to this partly filled shell there needn't hold in HSE06.", "The remaining notes are on the crystal's structure and ground state.", "The ground state's moments on americium are the spins alone, without the orbital moments that spin–orbit coupling brings. The real moments on americium, and their order, may be quite different, or they may vanish."]}, "run_times": {"this_property": ["Our DFT code, HSE06 single point with band energies, 2 runs (20 atoms, 3×3×3 k-mesh, bands at 6 k-points, spin-polarised): 6.6 to 9.6 min each on 16 vCPUs (Intel Xeon).", "Our DFT code, PBEsol+U single point, 2 runs (20 atoms, 16 k-points, spin-polarised): 34 to 44 s each on 4 vCPUs (Intel Xeon).", "Our DFT code, PBEsol+U search for the lowest filling of the orbitals (20 atoms, 16 k-points, spin-polarised, light settings): 3.2 min on 4 vCPUs (Intel Xeon).", "Together these used 4.6 vCPU-hours."]}}